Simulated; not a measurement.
{"property": "capture of carriers at a defect's level", "host": "wurtzite GaN", "formula": "GaN", "space_group": "P6_3mc", "defect": "P on a site of N next to a vacancy of N", "symbol": "P_N–v_N", "level": "(+3/+2)", "series": ["Capture at the levels of P_N–v_N in wurtzite GaN", "Capture at the (+3/+2) level of P_N in wurtzite GaN, alone and with a neighbouring defect", "Capture at the (+3/+2) level of v_N in wurtzite GaN, alone and with a neighbouring defect"], "method": "Every value is calculated by DFT, and not measured, in our plane-wave PAW DFT code. Each is under its method's name: the screened hybrid HSE06; DD-r²SCAN, which is r²SCAN with a share of 1/ε∞ = 0.184 of unscreened exact exchange; the middle-range hybrid HISS; or plain r²SCAN, whose gap is too narrow. The cell has 156 sites, on r²SCAN's lattice, with one mean-value k-point and smooth cutoffs centred on 480 eV (HSE06 and HISS) and 510 eV (DD-r²SCAN and r²SCAN). Each charge's start came from a search of many sites, shapes and spins in r²SCAN and HSE06, on an earlier build. HSE06 relaxed those starts. To find two states that a downhill path joins, one charge's structure is then given the other charge and relaxed. Each method relaxed both states at those spins, and followed each along the line through the minima, with closed shells kept unpolarised. Lower electronic states were searched for at both minima's structures, and not at the other points. The points take a looser SCF tolerance than the default, which moved a test's energy by under 0.2 meV. Where the carrier leaves its orbital on the defect, the difference of the two curves is extended as a straight line. Levels have Kumagai and Oba's correction (Phys. Rev. B 89, 195205), and count from that method's own band edges. The ions beyond the cell are added, as a second vibration that a point charge displaces, to the relaxation energies, Huang–Rhys factors, light, barriers and cross-sections. Cross-sections follow Alkauskas, Yan and Van de Walle (Phys. Rev. B 90, 075202), on each method's anharmonic curves. All take HSE06's electron–phonon coupling with the bands within 26 meV of the edge, uncorrected for the cell's charge, and a point charge's Sommerfeld factor at HSE06's harmonic mean mass. That analysis is by our own code. There is no spin–orbit coupling, dispersion term, vibrational entropy or narrowing of the gap by vibrations.", "lab_check": {"result": "This kind missed most of the marks that were set before it was compared with measurements. Only its levels passed. The figures are HSE06's, mostly for Si, Ge and GaN, and no gate oxide or silicon nitride was checked.", "levels": "Passed in HSE06 and DD-r²SCAN, and missed in the other two. 55 of 57 were found, and missed by 0.13 eV on average (10% of the gap), and by up to 0.67. DD-r²SCAN's missed by 0.13, HISS's by 0.18 and r²SCAN's by 0.28. Differences within a host missed by 0.14 eV, which is 90% of their mean size, though those over 0.2 eV had the right sign in 93% of pairs. The only three in oxides (Ga₂O₃ and ZnO) were all about 0.4 eV too shallow (34 to 71% of their depth). HSE06's gaps of GaN and AlN are 8% too narrow, and the other hybrids' 5 to 16% too wide. Oxides' gaps may be further off.", "relaxation_energies": "Missed. 20 were too large by 0.17 eV on average (53% of the measured mean), as an offset and not a factor, and the other hybrids' were larger still. In GaN about 0.07 eV of that comes from how the measured ones are defined. Changes within a host were good to 28%, and those over 0.1 eV had the right sign in 96% of pairs. Ten phonon energies were 37% too low, largely as they leave out the ions beyond the cell.", "light": "Missed. All 16 energies were too low, by 0.45 eV on average (17%; DD-r²SCAN's missed by 12% and HISS's by 11%) and by up to 1.3 in ZnO, though changes over 0.2 eV within a host all had the right sign. Ten widths in GaN were within 11% on average, but their order was unreliable.", "cross_sections": "Missed badly. 30 of 44 got a value. The 16 that release under three times their relaxation energy were off by a median factor of 10, and by up to 10⁵. The other 14 were off by a median factor of about 6,000, and by up to 10¹⁰ or more, nearly all too low, as were all 7 at attractive centres.", "barriers": "Missed. The cross-sections' own had a value for only 11, which missed by 0.02 eV on average, or as much as their size. Of the 16 classical barriers on the curves, 8 were under 0.1 eV, and the rest were 0.12 to 2.3 eV. So a high barrier or a small cross-section here doesn't show that the real capture is slow."}, "known_error": "A random sample, of 69 levels of 25 defects, was repeated in HSE06 in a cell about twice as large, at one k-point. In gaps over 2 eV the levels moved by 0.3% of the gap on average, the relaxation energies by 1.5% of their mean and the barriers by 5% of theirs. In narrower gaps those were 1.3%, 7% and 27%, the last mostly in a few cases. Cross-sections typically moved under twofold, but at worst by over 10⁵ (in Ge). By the later, fuller set of those repeats, about one in nine distances between the minima, and one in seven Huang–Rhys factors, moved by 10% or more. Searching 26 crossings in all coordinates changed their barriers by about 20% of their mean, and lowered 5 by over 0.1 eV. In a small cell, VASP's HSE06 repeated 172 sums of the two relaxation energies to 0.3% of their mean in the wider gaps, and to 0.5% in the narrower. In one more it ended in another electronic state, and was 55% higher. A barrier that rests on an extended curve is rough. Searching 61 defects again, with three times the random moves, found a lower state at 7 of their 183 stable charges (4%).", "definitions": "Q is the mass-weighted distance along the straight line from the higher charge's minimum (x = 0) to the lower's (x = 1). A charge's relaxation energy is its energy at the other's structure above its own minimum. Its phonon energy is from the cell's curvature along Q about that minimum, and its Huang–Rhys factor counts the phonons in its relaxation. A barrier on the curves is the least classical energy at which the two states meet, with the carrier at its band's edge. Tunnelling or a crossing off the line can make a real activation energy far lower, and a repulsive centre's field adds to it. Marcus's is (released − λ)²/4λ, for the mean relaxation energy λ, where the two are within twofold. A capture is inverted if it releases more than the final charge's relaxation energy. Light's energies are vertical ones, between the level and that band's edge. They're given where they lie in the gap and both charges keep the carrier on the defect, and don't show that it glows. A width is at half height, for a Gaussian. It takes one vibration along the line for all those in the cell, and so is narrower than they would give wherever soft and stiff ones both take part. A cross-section is for direct capture by many phonons alone, into one final structure, and is the coefficient over √(3kT/m), with the density-of-states mass. It leaves out capture through excited or hydrogen-like states, other vibrations, Auger capture and light, so a real one can be far larger. The carrier is taken to be in its band, though many oxides trap holes by themselves. A host's atom between the sites, with an empty site beside it, has sometimes just swung aside by about 1 Å, with its bonds whole. A small v is a vacancy.", "notes_with_values_in_HSE06_unless_they_name_another_method": ["Some of these results are doubtful; see the notes after them."], "band_gap_eV": {"HSE06": 3.21, "DD-r²SCAN": 3.69, "HISS": 4.06, "r²SCAN": 2.36}, "level_above_valence_band_eV": {"HSE06": 0.5, "DD-r²SCAN": 0.71, "HISS": 0.95, "r²SCAN": -0.09}, "distance_between_the_minima_u½Å": {"HSE06": 4.08, "DD-r²SCAN": 4.04, "HISS": 3.98, "r²SCAN": 4.06}, "longest_move_of_an_atom_Å": {"HSE06": 0.28, "DD-r²SCAN": 0.28, "HISS": 0.27, "r²SCAN": 0.28}, "part_of_each_relaxation_energy_from_ions_beyond_the_cell_eV": 0.14, "states": [{"charge": 3, "net_spin_μB": 0, "structure_in_HSE06": "One P lies on a 4-fold site of N, with 4 Ga at 2.18 to 2.26 Å. A 4-fold site of N is empty, 3.02 Å from the P.", "relaxation_energy_eV": {"HSE06": 0.82, "DD-r²SCAN": 0.84, "HISS": 0.91, "r²SCAN": 0.7}, "phonon_energy_meV": {"HSE06": 19, "DD-r²SCAN": 19, "HISS": 20, "r²SCAN": 18}, "Huang_Rhys_factor": {"HSE06": 38.0, "DD-r²SCAN": 39.0, "HISS": 40.0, "r²SCAN": 33.0}}, {"charge": 2, "net_spin_μB": 1, "structure_in_HSE06": "One P lies on a 4-fold site of N, with 4 Ga at 2.20 to 2.24 Å. A 4-fold site of N is empty, 3.06 Å from the P.", "relaxation_energy_eV": {"HSE06": 0.92, "DD-r²SCAN": 0.93, "HISS": 0.97, "r²SCAN": 0.86}, "phonon_energy_meV": {"HSE06": 20, "DD-r²SCAN": 21, "HISS": 22, "r²SCAN": 19}, "Huang_Rhys_factor": {"HSE06": 40.0, "DD-r²SCAN": 39.0, "HISS": 40.0, "r²SCAN": 39.0}}], "electron_capture": {"reaction": "P_N–v_N(+3) + e⁻ → P_N–v_N(+2)", "centre": "attractive", "energy_released_eV": {"HSE06": 2.72, "DD-r²SCAN": 2.98, "HISS": 3.11, "r²SCAN": 2.46}, "barrier_rests_on_an_extended_curve_in": "HSE06 and DD-r²SCAN", "Marcus's_barrier_eV": {"HSE06": 0.98, "DD-r²SCAN": 1.22, "HISS": 1.26, "r²SCAN": 0.9}, "emitted_light_eV": {"HSE06": 1.79, "DD-r²SCAN": 2.04, "HISS": 2.14, "r²SCAN": 1.6}, "its_width_at_0_K_eV": {"HSE06": 0.39, "DD-r²SCAN": 0.4, "HISS": 0.4, "r²SCAN": 0.39}, "absorbed_light_that_frees_the_carrier_eV": {"HISS": 4.02}, "doubts_on_the_cross_section": "An attractive centre often captures much faster through its hydrogen-like states.", "direct_multiphonon_cross_section_at_300_K_cm²": {"HSE06": 5.1e-22, "DD-r²SCAN": 1.9e-24, "HISS": "under 1e-24", "r²SCAN": 2e-20}, "in_HSE06": {"coupling_eV_per_u½Å": 0.054, "coupling_taken_at": "P_N–v_N(+2)", "Sommerfeld_factor_at_300_K": 22.0, "coefficient_at_300_K_cm³_per_s": 1.3e-14, "cross_section_cm²": {"150 K": 7.9e-24, "450 K": 1.7e-20}, "its_activation_energy_near_300_K_eV": 0.21}}, "hole_capture": {"reaction": "P_N–v_N(+2) + h⁺ → P_N–v_N(+3)", "centre": "repulsive", "energy_released_eV": {"HSE06": 0.5, "DD-r²SCAN": 0.71, "HISS": 0.95, "r²SCAN": -0.09}, "barrier_on_the_curves_eV": {"HSE06": 0.04, "DD-r²SCAN": 0.01, "HISS": 0.0}, "Marcus's_barrier_eV": {"HSE06": 0.04, "DD-r²SCAN": 0.01, "HISS": 0.0, "r²SCAN": 0.25}, "absorbed_light_that_frees_the_carrier_eV": {"HSE06": 1.42, "DD-r²SCAN": 1.65, "HISS": 1.92, "r²SCAN": 0.76}, "doubts_on_the_cross_section": "A point charge overstates the repulsion of so heavy or weakly screened a carrier.", "direct_multiphonon_cross_section_at_300_K_cm²": {"HSE06": 3.9e-20, "DD-r²SCAN": 1.3e-19, "HISS": 1.6e-19, "r²SCAN": 3.2e-24}, "its_range_among_the_hybrids_in_decades": 0.6, "in_HSE06": {"coupling_eV_per_u½Å": 0.0068, "coupling_taken_at": "P_N–v_N(+3)", "Sommerfeld_factor_at_300_K": 7.2e-05, "coefficient_at_300_K_cm³_per_s": 3.9e-13, "cross_section_cm²": {"150 K": 1.4e-21, "450 K": 1.7e-19}, "its_activation_energy_near_300_K_eV": 0.1}}, "agreement_between_methods": {"the_level_lies": {"in the gap's lower half": "HSE06, DD-r²SCAN and HISS", "outside the gap": "r²SCAN"}, "the_lower_barrier_on_the_curves_is": {"the hole's": "HSE06, DD-r²SCAN, HISS and r²SCAN"}, "the_electron's_capture_is": {"inverted": "HSE06, DD-r²SCAN, HISS and r²SCAN"}, "the_hole's_capture_is": {"not inverted": "HSE06, DD-r²SCAN and r²SCAN", "inverted": "HISS"}, "range_of_λ_among_the_hybrids_as_percent_of_its_mean": 8}, "atoms_in_HSE06": {"orbital_that_takes_the_carrier": "By Löwdin's projections at x = 0.5 and one k-point, which can make like atoms differ, it has 17% on Ga1 (mostly p), 12% on Ga5 (mostly p), 12% on Ga7 (mostly p), 12% on Ga6 (mostly p) and 6% on P1 (mostly p), and 5% on the half of the atoms that is furthest from the defect.", "bonds_and_near_distances_that_change_most_Å_from_+3_to_+2": ["Ga1–Ga7 3.608 → 3.178", "Ga1–Ga6 3.911 → 3.533", "Ga1–Ga5 3.901 → 3.526", "Ga1–N3 1.847 → 1.890", "Ga1–N2 1.846 → 1.889", "N1–Ga8 2.034 → 2.001", "Ga9–N4 2.006 → 1.974", "N1–Ga7 1.873 → 1.899", "Ga1–P1 2.179 → 2.204"], "shortest_distances_between_a_vacancy's_neighbours_Å": ["Ga–Ga 3.61 → 3.18 (3.18 in the perfect crystal)", "Ga–Ga 3.86 → 3.57 (3.18 in the perfect crystal)", "Ga–Ga 3.90 → 3.53 (3.18 in the perfect crystal)", "Ga–Ga 3.91 → 3.53 (3.18 in the perfect crystal)", "Ga–Ga 3.95 → 3.58 (3.18 in the perfect crystal)", "Ga–Ga 3.95 → 3.59 (3.18 in the perfect crystal)"], "columns": "atom | place at x = 0, in Å from the defect's middle | move to x = 1, in Å | moments at x = 0 and 1, in μB | Bader charges likewise", "nearest_atoms": ["P1 | -0.74 -0.43 1.24 | -0.03 -0.02 0.02 | 0.00 0.07 | -1.09 -1.09", "Ga1 | -1.20 -0.69 -0.88 | 0.23 0.13 -0.06 | 0.00 0.16 | 1.36 1.17", "Ga2 | 1.02 0.58 2.09 | -0.03 -0.02 0.01 | 0.00 0.01 | 1.56 1.54", "Ga3 | -0.84 -2.54 2.05 | 0.00 -0.01 0.00 | 0.00 0.01 | 1.54 1.53", "Ga4 | -2.62 0.54 2.05 | -0.01 0.00 0.00 | 0.00 0.01 | 1.54 1.53", "Ga5 | 0.76 2.66 -0.44 | 0.00 -0.17 -0.07 | 0.00 0.11 | 1.59 1.50", "Ga6 | 2.69 -0.68 -0.45 | -0.15 0.08 -0.06 | 0.00 0.11 | 1.59 1.50", "Ga7 | 0.74 0.43 -3.70 | -0.01 0.00 0.27 | 0.00 0.14 | 1.60 1.44", "N1 | -0.88 -0.50 -3.82 | 0.01 0.00 -0.01 | 0.00 0.04 | -1.68 -1.67", "N2 | -0.87 -2.44 -1.36 | 0.02 0.04 0.01 | 0.00 0.01 | -1.66 -1.66", "N3 | -2.55 0.47 -1.36 | 0.05 -0.01 0.01 | 0.00 0.01 | -1.66 -1.66", "Ga8 | -0.89 -0.51 -5.85 | 0.03 0.01 0.02 | 0.00 0.01 | 1.68 1.69", "N4 | 0.74 0.43 -6.36 | 0.00 0.00 -0.04 | 0.00 0.00 | -1.70 -1.69", "Ga9 | 0.74 0.44 -8.37 | 0.00 0.00 -0.01 | 0.00 0.00 | 1.69 1.69"]}, "curves_in_HSE06": {"columns": "x | Q in u½Å | the cell's energy in eV above its own minimum, of P_N–v_N(+3) | of P_N–v_N(+2). Brackets mark a point that the curve leaves out, as one charge's electrons are changing their state there or before it, and a dash one that wasn't obtained.", "points": ["-1.93 | -7.87 | 2.627 | –", "-1.43 | -5.83 | 1.409 | (3.866)", "-0.94 | -3.83 | 0.601 | 2.658", "-0.45 | -1.85 | 0.140 | 1.573", "0.00 | 0.00 | 0.000 | 0.779", "0.25 | 1.02 | 0.043 | 0.448", "0.50 | 2.04 | 0.171 | 0.203", "0.75 | 3.06 | 0.382 | 0.052", "1.00 | 4.08 | 0.672 | 0.000", "1.41 | 5.77 | 1.292 | 0.144", "1.84 | 7.53 | (1.962) | 0.585", "2.34 | 9.54 | – | (1.168)", "3.19 | 13.00 | – | (3.758)"]}, "host_crystal": {"primitive_cell_Å": ["3.1839 0.0000 0.0000", "-1.5920 2.7574 0.0000", "0.0000 0.0000 5.1846"], "supercell_matrix": [[3, -1, 1], [-2, -3, 2], [1, -2, -2]], "nearest_image_Å": 12.6, "means_over_directions_in_r²SCAN": {"optical_permittivity": 5.43, "static_permittivity": 9.95, "mean_longitudinal_optical_phonon_meV": 91}, "masses_of_one_band_and_valley_in_HSE06": {"electron": {"density_of_states": 0.2, "harmonic_mean": 0.2}, "hole": {"density_of_states": 1.4, "harmonic_mean": 0.51}}}, "notes_on_the_results": {"notes_with_values_in_HSE06_unless_they_name_another_method": ["P_N–v_N(+2) is never the lowest charge (a negative U), by at least 0.05 eV: +3 and +1 are equal at 0.44 eV from the valence band's edge.", "In r²SCAN the level lies outside the gap, so one of the two charges would give up its carrier to a band."]}, "run_times": ["HSE06 relaxation and search for lower electronic states in our DFT code, 3 runs (155 atoms): 20 to 25 s each on one H100.", "HSE06 in our DFT code: both charges' relaxations, the points of both curves, and the searches for lower electronic states (155 atoms): 152 s on one H100.", "HSE06 relaxation of the perfect supercell, and band edges in the primitive cell, in our DFT code (156 atoms): 19 s on one H200.", "HSE06 electron–phonon couplings with the band edges in our DFT code (155 atoms): 116 s on one H100.", "DD-r²SCAN in our DFT code: both charges' relaxations, the points of both curves, and the searches for lower electronic states (155 atoms): 206 s on one H100.", "DD-r²SCAN relaxation of the perfect supercell, and band edges in the primitive cell, in our DFT code (156 atoms): 17 s on one H200.", "HISS in our DFT code: both charges' relaxations, the points of both curves, and the searches for lower electronic states (155 atoms): 273 s on one H100.", "HISS relaxation of the perfect supercell, and band edges in the primitive cell, in our DFT code (156 atoms): 28 s on one H200.", "r²SCAN in our DFT code: both charges' relaxations, the points of both curves, and the searches for lower electronic states (155 atoms): 730 s on 32 vCPUs (AMD EPYC 9755).", "r²SCAN relaxation of the perfect supercell, and band edges in the primitive cell, in our DFT code (156 atoms): 12 s on one H200."]}